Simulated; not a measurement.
{"formula": "ZnMnCr4Se8", "space_group": "F-43m", "property": "magnetic ordering temperature, exchange couplings and magnons", "method": {"name": "r²SCAN fit to collinear orders' energies, with a classical Monte Carlo", "program": "The DFT code and UppASD 6.0.2", "known_error": "On insulators in our tests, it came within a quarter of the measured ordering temperature for 8 of 17, and was mostly too high."}, "notes": ["The couplings are from the energies of collinear orders, with the relaxed crystal held. 17 runs were made, in cells of up to 28 atoms. The k-meshes have 32 to 64 points.", "The magnons are from linear spin-wave theory without anisotropy.", "The Curie–Weiss temperature is much rougher than an ordering temperature, and can have the wrong sign where couplings compete.", "A coupling's neighbours are the number of such pairs that an atom of its first site has, on average.", "For Cr, Mn, Fe and Ni, r²SCAN's couplings are about 1.2 to 2.2 times too strong (judging by Alaei et al., arXiv:2504.15764). Classical spins order too low, which partly hides that in the temperature.", "The remaining notes are on the crystal's structure and ground state.", "r²SCAN can choose the wrong magnetic order, or give one to a crystal that really has none."], "caution": "The crystal's structure or ground state is in some doubt; see the notes after the results.", "structure": {"cell": {"a": 10.598}, "sites": [["Zn", "4a", 0, 0, 0], ["Mn", "4c", 0.25, 0.25, 0.25], ["Cr", "16e", 0.6251, 0.6251, 0.6251], ["Se", "16e", 0.3857, 0.3857, 0.3857], ["Se", "16e", 0.8656, 0.8656, 0.8656]], "relaxed_in": "r²SCAN", "starting_structure": "a guess, made by putting other elements into another crystal's structure, and relaxing or resizing it with learned potentials"}, "values": {"curie_temperature_K": 157, "mean_field_temperature_K": 259, "curie_weiss_temperature_K": 230, "model_keeps_the_order": true, "magnon_bandwidth_meV": 69, "spin_wave_stiffness_meV_Å2": 49, "exchange_stiffness_pJ_per_m": 1.1, "mean_spins_with_what_they_induce_μB": {"Mn": 5.0, "Cr": 3.0}, "chief_couplings": [{"pair": "Cr–Cr", "distance_Å": 3.75, "neighbours": 6, "J_meV": 11.1}, {"pair": "Cr–Cr", "distance_Å": 6.49, "neighbours": 12, "J_meV": 0.16}, {"pair": "Cr–Cr", "distance_Å": 7.49, "neighbours": 6, "J_meV": -1.4}, {"pair": "Cr–Cr", "distance_Å": 7.49, "neighbours": 6, "J_meV": -0.6}, {"pair": "Mn–Cr", "distance_Å": 4.39, "neighbours": 12, "J_meV": 5.5}, {"pair": "Mn–Cr", "distance_Å": 6.88, "neighbours": 12, "J_meV": -1.2}, {"pair": "Mn–Cr", "distance_Å": 6.88, "neighbours": 4, "J_meV": 0.4}]}, "ground_state": {"method": "r²SCAN", "program": "dft", "energy_above_hull_meV_per_atom": 0, "magnetic_order": "ferromagnetic"}, "notes_on_the_results": {"notes": ["They are fitted to E = −Σ J e·e over pairs of unit vectors, so a positive J favours parallel spins. There are 9 couplings, out to 7.5 Å, which take in those of longer bonds. Of the couplings, 1 is too small to tell from none, and taken as none. The fit misses the energies by 0.26 meV per spin, where those energies span 47 meV per spin.", "All of one atom's couplings add up to: Mn +52.6, Cr +69.9 meV.", "In the model this order is stable against every small turn, so no spiral, canting or other order lies lower.", "With the same couplings, quantum spins that all had one S would have mean-field and Curie–Weiss temperatures (S + 1)/S times as large as these classical ones. But the model's moments differ in size, and if the real spins do too, no such factor holds.", "The remaining notes are on the crystal's structure and ground state.", "The gap depends on the magnetic order: on the k-points of the final runs in r²SCAN, an order with opposed spins at +9.5 meV per Mn or Cr atom has a gap about 0.4 eV wider than the given order's.", "Without a U, the gap in r²SCAN of a compound with moments on an open d shell can be several times too narrow."]}, "run_times": {"this_property": ["r²SCAN single point, 4 runs (14 atoms, 4×4×4 k-mesh, spin-polarised): 20 to 35 s each on 4 vCPUs (AMD EPYC), summing to 1.8 min.", "r²SCAN single point, 13 runs (28 atoms, spin-polarised): from 16 s (32 k-points) to 42 s (36 k-points) on 16 vCPUs (AMD EPYC), summing to 5.2 min.", "UppASD, classical Heisenberg Monte Carlo temperature scan with the model's ground state and spin waves (5 spins and 88 couplings per cell, supercells of some thousands of spins): 17 s on 16 vCPUs (Intel Xeon).", "Together these used 96 vCPU-minutes."]}}